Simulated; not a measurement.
{"formula": "Ba7GeN6", "space_group": "Pbcn", "property": "orbital make-up of the electronic states", "method": {"name": "r²SCAN, with Löwdin's projections of the states", "program": "our DFT code", "known_error": "In our tests on 61 crystals, our DFT code and VASP agreed within 0.05 eV on a centre and 1 point on a share nine times in ten, but another choice of orbitals often changes a share by 10 to 60% of itself, and typically moves a centre by 0.1 eV, or by 0.3 for an early metal's d and 0.7 for a metal's p."}, "notes": ["Our DFT code projects the states on free atoms' orbitals, made orthogonal by Löwdin's method, and our own script averages over energy, so counts and shares are approximate.", "A shell's centre is the mean energy of the middle 80% of its filled states, over all its element's atoms, and its marks are the means around their 10% and 90% points. Its count includes its share of the bonds, so a formally empty shell has one too.", "Energies are from the valence-band top, and states are counted down to −12 eV, or −17 for Ba 5p and Ge 4s. A shell may have gaps between its marks, so its centre is a mean and needn't be a level. Weight in a distant band can pull a mark far out, and the centre too.", "The shares of the highest filled and the lowest empty state are means over any states that are degenerate with them. Those within 0.3 eV can differ, since a flatter band nearby can outweigh that state.", "The empty d shell of Ba is projected on for the shares, and not for the counts.", "The d shell of Ba is wide enough to take in part of the neighbours' states, so its weight in the filled states can be too high.", "These states are calculated without spin–orbit coupling, which would split Ba 5p.", "The remaining notes are on the crystal's structure and ground state.", "The gap in r²SCAN is typically 20 to 30% too narrow, by our tests."], "caution": "Some of these results are doubtful; see the notes after them.", "structure": {"cell": {"a": 12.375, "b": 6.919, "c": 14.418}, "sites": [["Ba", "4c", 0, 0.0741, 0.25], ["Ba", "8d", 0.0369, 0.242, 0.5183], ["Ba", "8d", 0.2102, 0.3994, 0.1285], ["Ba", "8d", 0.2225, 0.3518, 0.8734], ["Ge", "4c", 0, 0.5861, 0.25], ["N", "8d", 0.0423, 0.4262, 0.3529], ["N", "8d", 0.1188, 0.2506, 0.7111], ["N", "8d", 0.1641, 0.109, 0.0012]], "relaxed_in": "r²SCAN", "starting_structure": "a calculated one from the Alexandria database"}, "values": {"filled_shells": {"Ba 5p": {"electrons_per_atom": 5.9, "centre_eV": -12.57, "lower_mark_eV": -14.0, "upper_mark_eV": -11.3}, "Ge 4s": {"electrons_per_atom": 1.0, "centre_eV": -9.69, "lower_mark_eV": -15.4, "upper_mark_eV": -5.7}, "Ge 4p": {"electrons_per_atom": 1.5, "centre_eV": -3.63, "lower_mark_eV": -11.2, "upper_mark_eV": -2.4}, "N 2p": {"electrons_per_atom": 4.6, "centre_eV": -1.08, "lower_mark_eV": -3.1, "upper_mark_eV": -0.3}}, "shares_within_0.3_eV_of_the_valence_band_top_percent": {"N 2p": 79, "Ba 5d": 12, "the rest": 9}, "shares_within_0.3_eV_of_the_conduction_band_bottom_percent": {"Ba 5d": 46, "N 2p": 7, "Ge 4s": 1, "the rest": 46}, "shares_of_the_highest_filled_state_percent": {"N 2p": 86, "Ba 5d": 6, "the rest": 9}, "shares_of_the_lowest_empty_state_percent": {"Ba 5d": 32, "N 2p": 3, "Ge 4s": 1, "the rest": 64}}, "ground_state": {"method": "r²SCAN", "program": "our DFT code", "energy_above_hull_meV_per_atom": 27, "magnetic_order": "none"}, "notes_on_the_results": {"notes": ["What a shell has below the lowest energy that is counted, as in the 2s bands of N, O and F, is left out, so its count can be short. That limit may run through a band here, so the marks and centres of Ge 4p may depend on it.", "The highest energy at which Ba 5p holds most of the states is −11.10 eV, and the next band begins 0.40 eV above that.", "The rest of the states lies in shells that aren't named, such as most elements' outer s, or in no orbital, as between the atoms. At the conduction-band bottom it is so large that the named shells are a poor description. Most metals' empty p shells aren't projected on, so their neighbours' counts and shares take in part of that weight."]}, "run_times": {"this_property": ["Our DFT code, r²SCAN single point with density of states, 2 runs (56 atoms, 36 k-points, 160-point k-mesh for the density of states): 6.7 to 7.9 min each on 16 vCPUs (Intel Xeon).", "Of these, the runs added for the analysis of the shells (methods run: r²SCAN) used 1.8 vCPU-hours.", "Of these, the runs added for the analysis of the band edges (methods run: r²SCAN) used 2.1 vCPU-hours.", "A calculation may also rest on runs that weren't added for it."]}}